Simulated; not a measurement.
{"formula": "Mg6Zn2Ga", "space_group": "Immm", "property": "Bader charges", "method": {"name": "r²SCAN, with Bader's analysis of the density", "program": "our DFT code", "known_error": "In our tests on over 100 crystals, our DFT code's and VASP's mean charges of an element differed by 0.01 e in the median, and by about 0.3 e at most, in perchlorates, where our DFT code's match a calculation with all the electrons."}, "notes": ["Sites are numbered by element in the order of the structure's list, and are given only where an element's atoms differ by 0.05 e or more.", "A Bader charge is not an oxidation state: in a salt it's usually smaller, and in an alloy it also counts how the atoms share the space.", "Our own script averages the atoms' charges, and gives any maximum of the density on a bond between two like atoms of a non-metal or metalloid to those atoms.", "Electrons between the atoms, as in an electride, count as an atom's unless the density has a maximum there."], "structure": {"cell": {"a": 8.455, "b": 8.934, "c": 9.445}, "sites": [["Mg", "8l", 0, 0.2132, 0.1709], ["Mg", "8m", 0.3048, 0, 0.2528], ["Mg", "8n", 0.316, 0.2752, 0], ["Zn", "4e", 0.1546, 0, 0], ["Zn", "4i", 0, 0, 0.3703], ["Ga", "2b", 0, 0.5, 0.5], ["Ga", "2d", 0.5, 0, 0.5]], "relaxed_in": "r²SCAN", "starting_structure": "a calculated one from the Alexandria database"}, "values": {"mean_charges_e": {"Mg": 1.35, "Zn": -2.54, "Ga": -2.99}, "charges_of_unlike_sites_e": {"Mg1": 1.31, "Mg2": 1.33, "Mg3": 1.4, "Zn1": -2.43, "Zn2": -2.65, "Ga1": -2.15, "Ga2": -3.83}, "mean_basin_volumes_Å3": {"Mg": 9.1, "Zn": 38.2, "Ga": 47.5}}, "ground_state": {"method": "r²SCAN", "program": "our DFT code", "energy_above_hull_meV_per_atom": 38, "magnetic_order": "none"}, "run_times": {"this_property": ["Our DFT code, r²SCAN single point with Bader charges (18 atoms, 256 k-points): 20 s on 16 vCPUs (AMD EPYC)."]}}